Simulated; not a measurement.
{"formula": "KBeCrO3", "space_group": "P2_1/m", "property": "relaxed structure and formation energy", "method": {"name": "r²SCAN+U (U = 1 eV on Cr)", "program": "dft", "known_error": "On oxides and halides with a U in our tests, it missed measured formation enthalpies by 0.03 eV per atom and volumes by 1% on average. Its competing phases and elements may have used any of our builds. Put on one zero, their energies agreed within 0.13 meV per atom in nine of ten, but about one magnetic run in fifty ended in another state."}, "notes": ["A learned potential took the relaxation's first steps, and DFT finished it. No distortion of lower symmetry was looked for, except any that an order of spins or orbitals brings, so the crystal may be unstable against one.", "The hull is built from a list of measured and predicted phases of these elements, in the same method. Most of those were relaxed by a learned potential and then loosely by DFT, which in a few left the potential's cell as it was.", "The energies of the metals with a U, and of O₂, F₂ and Cl₂, each have a shift that is fitted to measured formation enthalpies.", "A label such as O1 counts that element's sites, in the structure's order.", "The formation energy is relative to bcc K, hcp Be, Cr's fitted energy and O₂'s fitted energy.", "Our list of phases has no other structure of this formula, so none was compared.", "Its gap is called direct or indirect in the zone of the magnetic cell, which is twice as large as the crystal's primitive cell and folds its bands.", "In our tests on oxides, the gap in r²SCAN with a U missed measured ones by 0.5 eV on average, and was about as often too wide as too narrow.", "r²SCAN+U can choose the wrong magnetic order, or give one to a crystal that really has none."], "values": {"formation_energy_eV_per_atom": -2.406, "energy_above_hull_meV_per_atom": 36, "band_gap_eV": 3.36, "gap_is_direct": true, "least_direct_gap_eV": 3.36, "density_g_per_cm3": 3.42, "volume_Å3_per_atom": 11.98, "magnetic_order": "antiferromagnetic", "kind_of_order_is_decided_in_this_method": true, "net_moment_μB_per_formula_unit": 0.0, "dimensions_of_bonding": 3, "is_polar": false, "nearest_neighbours_Å": {"Be–O": 1.57, "Cr–O": 1.95, "K–O": 2.66}, "neighbours": {"K": "7 O at 2.66 to 2.90 Å [1 more O at 3.54 Å]", "Be": "4 O (1 at 1.57, 1 at 1.65 and 2 at 1.70 Å) [BeO₄ tetrahedron, angles 99 to 124°]", "Cr": "6 O at 1.95 to 2.13 Å [CrO₆ octahedron, angles 78 to 98°]", "O1": "1 Be at 1.57 Å, 2 Cr at 2.01 Å and 3 K (1 at 2.72 and 2 at 2.82 Å)", "O2": "3 Cr (1 at 1.95 and 2 at 1.99 Å) and 2 K at 2.66 Å", "O3": "3 Be (1 at 1.65 and 2 at 1.70 Å), 1 Cr at 2.13 Å and 2 K at 2.90 Å"}, "shortest_distances_of_other_pairs_Å": {"Be–Be": 2.17, "Be–Cr": 2.52, "Cr–Cr": 2.88, "K–K": 3.0, "K–Be": 3.14, "K–Cr": 3.47}, "lowest_mixture_of_other_formulas": [{"formula": "KCrO2", "space_group": "P6_3/mmc", "share_of_atoms": 0.667, "formation_energy_eV_per_atom": -2.137, "structure_is_from": "the Materials Project"}, {"formula": "BeO", "space_group": "P6_3mc", "share_of_atoms": 0.333, "formation_energy_eV_per_atom": -3.052, "structure_is_from": "the Materials Project"}], "energy_above_that_mixture_meV_per_atom": 36}, "structure": {"cell": {"a": 7.096, "b": 3.001, "c": 7.273, "beta": 111.87}, "sites": [["K", "2e", 0.2153, 0.25, 0.2334], ["Be", "2e", 0.0823, 0.25, 0.6084], ["Cr", "2e", 0.6624, 0.25, 0.1422], ["O", "2e", 0.1422, 0.25, 0.8394], ["O", "2e", 0.5213, 0.25, 0.855], ["O", "2e", 0.8441, 0.25, 0.4507]], "relaxed_in": "r²SCAN+U (U = 1 eV on Cr)", "before_relaxation": {"source": "a calculated one from the Alexandria database", "space_group": "P2_1/m", "cell": {"a": 7.202, "b": 3.051, "c": 7.381, "beta": 111.39}, "sites": [["K", "2e", 0.2157, 0.25, 0.2313], ["Be", "2e", 0.0805, 0.25, 0.6073], ["Cr", "2e", 0.6651, 0.25, 0.1455], ["O", "2e", 0.1393, 0.25, 0.8359], ["O", "2e", 0.5215, 0.25, 0.8576], ["O", "2e", 0.8458, 0.25, 0.4521]]}}, "notes_on_the_results": {"notes": ["Through its 4 O, Be shares edges with 2 Be and 2 Cr, and corners with 2 Be (Be–O–Be 124°) and 1 Cr. Through its 6 O, Cr shares edges with 2 Be and 4 Cr, and a corner with 1 Be. That count leaves out K.", "Occupations of the d shells' natural orbitals, out of 1 for each spin, with U = 1 eV on Cr: Cr, majority 0.99, 0.98 × 2, 0.31 × 2 and minority 0.25, 0.23, 0.10 × 2, 0.09."]}, "run_times": {"relaxation_and_ground_state": ["The learned potential PET-OMat, first guess at the structure, which DFT may not use (12 atoms): 7 s on 4 vCPUs (AMD EPYC).", "r²SCAN+U single point, 14 runs: from 5 s (12 atoms, 72 k-points, light settings) to 20 s (12 atoms, 72 k-points, spin-polarised) on 4 vCPUs (Intel Xeon), summing to 3.0 min.", "r²SCAN+U single point, 6 runs (spin-polarised): from 6 s (24 atoms, 36 k-points, light settings) to 24 s (24 atoms, 120 k-points) on 16 vCPUs, summing to 56 s.", "r²SCAN+U relaxation, 2 runs (spin-polarised, 6 steps): 11 s (12 atoms, 72 k-points) and 12 s (24 atoms, 36 k-points) on 16 vCPUs.", "r²SCAN+U single point with band energies, 2 runs (24 atoms, 120 k-points, spin-polarised): 12 s (bands at 82 k-points) and 52 s (bands at 18 k-points) on 16 vCPUs.", "Together these used 51 vCPU-minutes."]}}